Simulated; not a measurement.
{"formula": "SrPdP2O7", "space_group": "Imma", "property": "effective masses", "method": {"name": "r²SCAN without spin–orbit coupling or phonons, as the bare bands' conductivity masses, averaged over each edge's carriers at 300 K", "program": "The DFT code and BoltzTraP2 26.3.1"}, "notes": ["A carrier's mass is the harmonic mean over directions.", "The distance to the next band is the least at one k-point, among the states within 0.1 eV of the edge.", "Values are capped at 50 mₑ. A heavier mass is only rough, and the interpolation's noise can make it far too light.", "Coordinates of k are in the reciprocal axes of the conventional cell."], "caution": "Some of these results are doubtful; see the notes after them.", "structure": {"cell": {"a": 5.973, "b": 13.434, "c": 7.449}, "sites": [["Sr", "4a", 0, 0, 0], ["Pd", "4c", 0.25, 0.25, 0.25], ["P", "8h", 0, 0.1437, 0.553], ["O", "4e", 0, 0.25, 0.6533], ["O", "8h", 0, 0.0629, 0.6891], ["O", "16j", 0.2147, 0.1416, 0.4372]], "relaxed_in": "r²SCAN", "starting_structure": "a calculated one from the Alexandria database"}, "values": {"electron_mass_mₑ": 5.5, "electron_masses_by_direction_mₑ": {"along a": 3.3, "along c": 4.3, "along b": "over 50"}, "electron_density_of_states_mass_mₑ": 7.3, "effective_density_of_conduction_states_at_300_K_per_cm3": 4.9e+20, "conduction_bottom_at": "zone-boundary point k = (0, 0.5, 0.5)", "distance_to_the_next_conduction_band_eV": 0.18, "hole_mass_mₑ": 0.99, "hole_masses_by_direction_mₑ": {"along a": 0.33, "along b": "over 50", "along c": "over 50"}, "hole_density_of_states_mass_mₑ": 6.0, "effective_density_of_valence_states_at_300_K_per_cm3": 3.7e+20, "valence_top_at": "zone-boundary point k = (0, 1, 0)", "distance_to_the_next_valence_band_eV": 1.05}, "ground_state": {"method": "r²SCAN", "program": "dft", "energy_above_hull_meV_per_atom": 0, "magnetic_order": "none"}, "notes_on_the_results": {"notes": ["Electrons, whose edge lies at the zone-boundary point k = (0, 0.5, 0.5): 3.33 mₑ along a, 4.28 along c and 95 along b, with a harmonic mean of 5.51. Their density-of-states mass, with all bands and valleys, is 7.25 mₑ. At the edge's own wavevector, the next band lies 0.38 eV higher. Among the states within 0.1 eV of the edge, that vertical distance falls to about 0.18 eV.", "The valence band comes within 0.02 eV of its top at the zone-boundary point k = (0, 0.5, 0.5) too.", "Holes, whose edge lies at the zone-boundary point k = (0, 1, 0): 0.33 mₑ along a, 160 along b and 350 along c, with a harmonic mean of 0.99. Their band comes within 0.02 eV of that edge at the zone-boundary point k = (0, 0.5, 0.5), where the gap counts as direct. Their density-of-states mass, with all bands and valleys, is 6.03 mₑ. At the edge's own wavevector, the next band lies 1.17 eV lower. Among the states within 0.1 eV of the edge, that vertical distance falls to about 1.05 eV.", "The gap of these bands, 0.93 eV, is well under HSE06's with spin–orbit coupling, 2.54, so their edges may be other states than the real ones, or have other shapes.", "The remaining notes are on the crystal's structure and ground state.", "In our tests on compounds of Rh, Ir, Pd, Pt or Au with oxygen or a halogen, so narrow a gap in r²SCAN was typically 45 to 65% narrower than HSE06's, which may itself be too wide."], "on_the_method": {"known_error": "We have no test on bands as narrow as its electrons', whose masses depend strongly on the functional, and whose real carriers often hop as small polarons."}}, "run_times": {"this_property": ["r²SCAN single point with band energies, 6 runs (22 atoms, 96 k-points): from 11 s (bands at 34 k-points) to 39 s (bands at 320 k-points) on 16 vCPUs (AMD EPYC), summing to 2.6 min.", "BoltzTraP2, band interpolation and Boltzmann transport (22 atoms, 3 bands, 681 irreducible k-points): 15 s on 4 vCPUs (AMD EPYC).", "Together these used 43 vCPU-minutes."]}}